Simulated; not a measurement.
{"formula": "SrBr2", "space_group": "Pnma", "property": "surface energy and band edges", "of": {"face": "(0 0 1)", "termination": "half a plane of Br, with Sr at 1.91 Å, half a plane of Br at 2.05 Å and 2 Br at 3.88 Å beneath it as cut"}, "method": {"name": "r²SCAN+rVV10 on a slab, with HSE06 for the band edges that are marked so", "program": "dft", "known_error": "In our tests on ten faces, ionisation energies were on average 0.4 eV off in HSE06 and 0.8 in r²SCAN, and up to 1.1 and 1.7 too low (MgO), and seven faces' affinities 0.3 and 0.4 eV off on average, and up to 0.9 and 1.2; the surface energy is untested."}, "notes": ["The band edges are the crystal's own, and leave out the face's states in the gap.", "The cut isn't flat, but goes round some atoms.", "The cut breaks 7.6 Sr–Br (3.08 to 3.14 Å) bonds per nm², for the two new faces together.", "The slab is bare and stoichiometric. A learned potential (PET-OMat) chose its cut and starting positions, from which r²SCAN+rVV10 relaxed it, with its middle held. A reconstruction may have been missed.", "The remaining notes are on the crystal's structure and ground state.", "A real form can lie above another if it is made at high pressure or temperature. DFT can also misrank two forms, as r²SCAN puts rutile above anatase, and hcp Co above bcc.", "The gap of a halide in r²SCAN+rVV10 is typically 25 to 35% too narrow, by our tests."], "values": {"surface_energy_J_per_m2": 0.3, "ionisation_energy_eV": 8.15, "electron_affinity_eV": 3.07, "ionisation_energy_hse06_eV": 8.61, "electron_affinity_hse06_eV": 2.92, "gap_at_face_eV": 4.68, "filled_surface_states_above_valence_top_eV": 0.4, "tensile_surface_stress_averaged_over_directions_N_per_m": 0.1, "outer_atoms_move_out_from_slab_middle_A": {"Br": -0.22}}, "structure": {"cell": {"a": 11.279, "b": 4.675, "c": 7.753}, "sites": [["Sr", "4c", 0.1684, 0.25, 0.1377], ["Br", "4c", 0.3781, 0.25, 0.8833], ["Br", "4c", 0.3905, 0.25, 0.3817]], "relaxed_in": "r²SCAN+rVV10", "starting_structure": "a calculated one from the Materials Project", "slab": {"atoms": 36, "thickness_A": 23.3, "surface_cell": {"a": 4.68, "b": 11.28, "gamma": 90.0}}}, "ground_state": {"method": "r²SCAN+rVV10", "program": "dft", "energy_above_hull_meV_per_atom": 12, "magnetic_order": "none"}, "notes_on_the_results": {"notes": ["The remaining notes are on the crystal's structure and ground state.", "The crystal lies 12 meV per atom above another structure of this formula, a measured one (COD 1535424) in space group P4/n."]}, "run_times": {"this_property": ["The learned potential PET-OMat, first guess at the structure, which DFT may not use (12 atoms): 9 s on 4 vCPUs (AMD EPYC).", "The learned potential PET-OMat, screening and relaxations of candidate slabs, 3 runs (at most 128 atoms): from 54 s (1 face) to 4.1 min (14 faces) on 16 vCPUs (AMD EPYC), summing to 6.0 min.", "r²SCAN+rVV10 relaxation in a fixed cell, 6 runs (cell with vacuum): from 9 s (12 atoms, 12 k-points, 5 steps) to 38 s (36 atoms, 8 k-points, 4 steps) on 16 vCPUs (AMD EPYC), summing to 2.5 min.", "r²SCAN+rVV10 single point, 8 runs: from 7 s (12 atoms, 6 k-points, cell with vacuum) to 36 s (24 atoms, 10 k-points, cell with vacuum) on 4 vCPUs, summing to 2.0 min.", "r²SCAN+rVV10 single point, 4 runs (cell with vacuum): from 8 s (24 atoms, 15 k-points) to 23 s (36 atoms, 10 k-points) on 16 vCPUs (AMD EPYC), summing to 63 s.", "r²SCAN+rVV10 single point with band energies, 3 runs (cell with vacuum): from 20 s (24 atoms, 15 k-points, bands at 22 k-points) to 58 s (36 atoms, 10 k-points, bands at 18 k-points) on 16 vCPUs (AMD EPYC), summing to 2.1 min.", "r²SCAN+rVV10 single point with band energies, 2 runs (12 atoms, bands at 1 k-point): 10 s (16 k-points) and 11 s (30 k-points) on 4 vCPUs (AMD EPYC).", "HSE06 single point with band energies (12 atoms, 16 k-points, bands at 1 k-point): 9 s on 16 vCPUs (AMD EPYC).", "HSE06 single point, 3 runs (cell with vacuum): from 11 s (12 atoms, 6 k-points) to 48 s (24 atoms, 6 k-points) on 16 vCPUs (AMD EPYC), summing to 87 s.", "Together these used 3.7 vCPU-hours.", "These runs were for 3 cuts of its faces together."]}}